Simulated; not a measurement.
{"formula": "ScTiN2", "space_group": "P4/mmm", "property": "plasma frequency and Fermi velocity", "method": {"name": "r²SCAN", "program": "The DFT code and BoltzTraP2 26.3.1", "known_error": "In our tests on 28 metals, its plasma frequencies missed the measured ones by 13% in the median and were mostly too high, most of all in the magnets Fe and FeSn, at 1.7 and 2.6 times the measured."}, "notes": ["BoltzTraP2 interpolated the bands from 432 irreducible k-points. The sums over the Fermi surface are at 300 K, without spin–orbit coupling. The plasma frequency is Drude's, unscreened. All electrons are taken to have one mean free path λ, which isn't calculated. Correlations that make electrons heavier are left out."], "values": {"plasma_frequency_eV": 5.81, "rms_fermi_velocity_1e5_m_per_s": 6.89, "resistivity_times_mean_free_path_1e-16_ohm_m2": 10.3, "lowest_plasma_frequency_eV": 5.68, "highest_plasma_frequency_eV": 6.05, "resistivity_times_mean_free_path_along_best_axis_1e-16_ohm_m2": 9.81, "resistivity_times_mean_free_path_along_worst_axis_1e-16_ohm_m2": 10.5}, "structure": {"cell": {"a": 3.084, "c": 4.347}, "sites": [["Sc", "1a", 0, 0, 0], ["Ti", "1d", 0.5, 0.5, 0.5], ["N", "1b", 0, 0, 0.5], ["N", "1c", 0.5, 0.5, 0]], "relaxed_in": "r²SCAN", "starting_structure": "a calculated one from the Open Quantum Materials Database"}, "ground_state": {"method": "r²SCAN", "program": "dft", "energy_above_hull_meV_per_atom": 37, "magnetic_order": "none"}, "notes_on_the_results": {"notes": ["The plasma frequency is 5.68 eV in the ab plane and 6.05 along c, with a root mean square of 5.81. On their own k-mesh, these sums have 0.28 states per eV and atom at the Fermi level.", "The resistivity times λ is 10.5 × 10⁻¹⁶ Ω m² in the ab plane and 9.81 along c, with a harmonic mean of 10.3.", "The remaining notes are on the crystal's structure and ground state.", "The crystal lies 37 meV per atom above another structure of this formula, one from Alexandria in space group R-3m."]}, "run_times": {"this_property": ["r²SCAN single point with band energies, 3 runs (4 atoms, 972 k-points): from 6 s (bands at 168 k-points) to 7 s (bands at 432 k-points) on 4 vCPUs (AMD EPYC), summing to 19 s.", "BoltzTraP2, band interpolation and Boltzmann transport, 2 runs (4 atoms, 3 bands): 6 s (168 irreducible k-points) and 7 s (432 irreducible k-points) on 4 vCPUs (AMD EPYC).", "Together these used 2.1 vCPU-minutes."]}}